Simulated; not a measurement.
{"formula": "Sr2InGaO5", "space_group": "Cmc2_1", "property": "effective masses", "method": {"name": "r²SCAN without spin–orbit coupling or phonons, as the bare bands' conductivity masses, averaged over each edge's carriers at 300 K", "program": "The DFT code and BoltzTraP2 26.3.1", "known_error": "In our tests against HSE06 with spin–orbit coupling, r²SCAN's mean masses were 8% off for the electrons of 12 semiconductors and 13% off for the holes of nine, which were mostly too light."}, "notes": ["A carrier's mass is the harmonic mean over directions.", "The distance to the next band is the least at one k-point, among the states within 0.1 eV of the edge.", "Values are capped at 50 mₑ. A heavier mass is only rough, and the interpolation's noise can make it far too light.", "Coordinates of k are in the reciprocal axes of the conventional cell.", "The remaining notes are on the crystal's structure and ground state.", "The gap in r²SCAN is typically 20 to 30% too narrow, by our tests."], "structure": {"cell": {"a": 3.286, "b": 14.198, "c": 10.529}, "sites": [["Sr", "4a", 0, 0.1184, 0], ["Sr", "4a", 0, 0.1324, 0.4251], ["In", "4a", 0, 0.2177, 0.7047], ["Ga", "4a", 0, 0.4948, 0.2376], ["O", "4a", 0, 0.0539, 0.6758], ["O", "4a", 0, 0.2868, 0.0685], ["O", "4a", 0, 0.2955, 0.3385], ["O", "4a", 0, 0.3764, 0.6962], ["O", "4a", 0, 0.5002, 0.9121]], "relaxed_in": "r²SCAN", "starting_structure": "a calculated one from the Alexandria database"}, "values": {"electron_mass_mₑ": 0.34, "electron_masses_by_direction_mₑ": {"along a": 0.29, "along b": 0.36, "along c": 0.37}, "electron_density_of_states_mass_mₑ": 0.33, "effective_density_of_conduction_states_at_300_K_per_cm3": 4.8e+18, "conduction_bottom_at": "Γ", "distance_to_the_next_conduction_band_eV": 1.24, "hole_mass_mₑ": 2.9, "hole_masses_by_direction_mₑ": {"along c": 1.2, "along a": 4.8, "along b": "over 50"}, "hole_density_of_states_mass_mₑ": 8.0, "effective_density_of_valence_states_at_300_K_per_cm3": 5.6e+20, "valence_top_at": "near k = (0.28, 0, 0)", "distance_to_the_next_valence_band_eV": 0.12}, "ground_state": {"method": "r²SCAN", "program": "dft", "energy_above_hull_meV_per_atom": 21, "magnetic_order": "none"}, "notes_on_the_results": {"notes": ["Holes, whose edge lies at a point near k = (0.28, 0, 0): 1.24 mₑ along c, 4.80 along a and 82 along b, with a harmonic mean of 2.93. Their density-of-states mass, with all bands and valleys, is 7.96 mₑ. At the edge's own wavevector, the next band lies 0.40 eV lower. Among the states within 0.1 eV of the edge, that vertical distance falls to about 0.12 eV."]}, "run_times": {"this_property": ["r²SCAN single point with band energies, 6 runs (18 atoms, 81 k-points): from 14 s (bands at 54 k-points) to 40 s (bands at 320 k-points) on 16 vCPUs (AMD EPYC), summing to 2.5 min.", "r²SCAN single point with band energies (18 atoms, 81 k-points, bands at 1 k-point): 20 s on 4 vCPUs (AMD EPYC).", "BoltzTraP2, band interpolation and Boltzmann transport (18 atoms, 9 bands, 624 irreducible k-points): 22 s on 4 vCPUs (Intel Xeon).", "Together these used 42 vCPU-minutes."]}}